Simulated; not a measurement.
{"formula": "Sc4Mg3Sn", "space_group": "R-3m", "property": "magnetic moments under pressure", "method": {"name": "r²SCAN, from cells of slightly less and more volume with the shape and atoms relaxed, at 0 K", "program": "dft", "known_error": "In our tests of r²SCAN on three strongly magnetic metals, the net moment's fall with pressure was within 12% of the measured one in two of them, but three times too small in YFe₂, and in 29 crystals whose d ln m/d ln V was 1 or more, another meta-GGA found no magnetic order in half, and typically differed by a factor of two in the rest."}, "notes": ["The values leave out spin–orbit coupling."], "caution": "The crystal's structure or ground state is in some doubt; see the notes after the results.", "structure": {"cell": {"a": 5.037, "c": 24.711}, "sites": [["Sc", "6c", 0, 0, 0.1253], ["Sc", "6c", 0, 0, 0.3759], ["Mg", "3a", 0, 0, 0], ["Mg", "6c", 0, 0, 0.254], ["Sn", "3b", 0, 0, 0.5]], "relaxed_in": "r²SCAN", "starting_structure": "a calculated one from the Alexandria database"}, "values": {"log_moment_slope_with_log_volume": 1.93, "hydrostatic_bulk_modulus_GPa": 58.3}, "ground_state": {"method": "r²SCAN", "program": "dft", "energy_above_hull_meV_per_atom": 31, "magnetic_order": "antiferromagnetic", "kind_of_order_is_decided_in_this_method": false}, "notes_on_the_results": {"notes": ["With 2% less and more volume (steps of 0.02 in ln V), and the shape and atoms relaxed, in the same magnetic order, the pressure changes by +1.21 and −1.12 GPa, which is a bulk modulus of 58.3 GPa. Each 1% of volume changes a by 0.34% and c by 0.33%.", "The integral of the spin density's size, which is 0.20 μB per atom, changes by −3.96% when squeezed and by +3.78% when stretched, so d ln m/d ln V is 1.93.", "The remaining notes are on the crystal's structure and ground state.", "The magnetic order is undecided, since the lowest states are too close to rank with confidence. Only some starts reach its moments, and DFT often gives such a metal moments that the real one lacks, so this one's may not be real.", "In its magnetic order, a distortion strains the crystal by up to 1.7%, which is averaged out in the structure that is given."]}, "run_times": {"this_property": ["r²SCAN relaxation in a fixed cell, 9 runs (16 atoms, 250 k-points, spin-polarised): from 59 s (2 steps) to 1.7 min (3 steps) on 16 vCPUs (AMD EPYC), summing to 11 min."]}}